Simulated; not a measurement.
{"formula": "NaPtNpO6", "space_group": "P-31c", "property": "effective masses", "method": {"name": "r²SCAN without spin–orbit coupling or phonons, as the bare bands' conductivity masses, averaged over each edge's carriers at 300 K", "program": "The DFT code and BoltzTraP2 26.3.1"}, "notes": ["A carrier's mass is the harmonic mean over directions.", "The distance to the next band is the least at one k-point, among the states within 0.1 eV of the edge.", "A density-of-states mass gives the effective density of states at 300 K, and can lie under the conductivity mass where a band isn't parabolic.", "Values are capped at 50 mₑ. A heavier mass is only rough, and the interpolation's noise can make it far too light.", "In reality an actinide's 5f bands are much changed by spin–orbit coupling and by correlation, which are left out, so the figures for any edge that is made of them are only a rough guide.", "The remaining notes are on the crystal's structure and ground state.", "The ground state's two gaps alone don't show whether spin–orbit coupling has inverted the bands.", "Where empty 5f levels set the gap, that in r²SCAN can be far narrower than a hybrid functional's, and we haven't tested it against measurement."], "caution": "Some of these results are doubtful; see the notes after them.", "structure": {"cell": {"a": 5.276, "c": 10.217}, "sites": [["Na", "2b", 0, 0, 0], ["Pt", "2c", "1/3", "2/3", 0.25], ["Np", "2d", "2/3", "1/3", 0.25], ["O", "12i", 0.0026, 0.3558, 0.1441]], "relaxed_in": "r²SCAN", "starting_structure": "a calculated one from the Alexandria database"}, "values": {"electron_mass_mₑ": 47, "electron_masses_by_direction_mₑ": {"in the ab plane": 33, "along c": "over 50"}, "electron_density_of_states_mass_mₑ": 23, "effective_density_of_conduction_states_at_300_K_per_cm3": 2.8e+21, "conduction_bottom_at": "Γ", "distance_to_the_next_conduction_band_eV": 0.0, "hole_mass_mₑ": 3.4, "hole_masses_by_direction_mₑ": {"in the ab plane": 2.3, "along c": "over 50"}, "hole_density_of_states_mass_mₑ": 8.2, "effective_density_of_valence_states_at_300_K_per_cm3": 5.9e+20, "valence_top_at": "Γ", "distance_to_the_next_valence_band_eV": 0.0}, "ground_state": {"method": "r²SCAN", "program": "dft", "energy_above_hull_meV_per_atom": 124, "magnetic_order": "none"}, "notes_on_the_results": {"notes": ["Electrons, whose edge lies at Γ: 32.9 mₑ in the ab plane and 290 along c, with a harmonic mean of 46.7. Their density-of-states mass, with all bands and valleys, is 23.0 mₑ. At the edge's own wavevector, the next band lies 0.02 eV higher. Among the states within 0.1 eV of the edge, that vertical distance falls to zero.", "Holes, whose edge lies at Γ: 2.29 mₑ in the ab plane and 50 along c, with a harmonic mean of 3.36. Their density-of-states mass, with all bands and valleys, is 8.19 mₑ. Two bands meet at the edge, to within 5 meV.", "The gap of these bands, 0.47 eV, is well under HSE06's with spin–orbit coupling, 1.88, so their edges may be other states than the real ones, or have other shapes."], "on_the_method": {"known_error": "We have no test on bands as narrow as its electrons' and holes', whose masses depend strongly on the functional, and whose real carriers often hop as small polarons."}}, "run_times": {"this_property": ["r²SCAN single point with band energies, 4 runs (18 atoms, 108 k-points): from 7 s (bands at 35 k-points) to 46 s (bands at 320 k-points) on 16 vCPUs, summing to 80 s.", "r²SCAN single point with band energies (18 atoms, 108 k-points, bands at 34 k-points): 32 s on 4 vCPUs (Intel Xeon).", "BoltzTraP2, band interpolation and Boltzmann transport (18 atoms, 6 bands, 143 irreducible k-points): 6 s on 4 vCPUs (AMD EPYC).", "Together these used 24 vCPU-minutes."]}}